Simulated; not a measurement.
{"formula": "Na2PdF4", "space_group": "P2_1/c", "property": "surface energy and band edges", "of": {"face": "(0 0 1)", "termination": "F, with Na at 0.10 Å beneath it as cut"}, "method": {"name": "r²SCAN on a slab, with HSE06 for the band edges that are marked so", "program": "dft", "known_error": "In our tests on ten faces, ionisation energies were on average 0.4 eV off in HSE06 and 0.8 in r²SCAN, and up to 1.1 and 1.7 too low (MgO), and seven faces' affinities 0.3 and 0.4 eV off on average, and up to 0.9 and 1.2; the surface energy is untested."}, "notes": ["The cut breaks 10.6 Na–F (2.24 Å) bonds per nm², for the two new faces together.", "The slab is bare and stoichiometric. A learned potential (PET-OMat) chose its cut and starting positions, from which r²SCAN relaxed it, with its middle held. A reconstruction may have been missed.", "The remaining notes are on the crystal's structure and ground state.", "In our tests on compounds of Rh, Ir, Pd, Pt or Au with oxygen or a halogen, the gap in r²SCAN was typically 30 to 50% narrower than HSE06's, which may itself be too wide."], "caution": "The crystal's structure or ground state is in some doubt; see the notes after the results.", "structure": {"cell": {"a": 3.396, "b": 5.581, "c": 9.929, "beta": 93.99}, "sites": [["Na", "4e", 0.2795, 0.0437, 0.3488], ["Pd", "2a", 0, 0, 0], ["F", "4e", 0.2153, 0.1942, 0.5738], ["F", "4e", 0.2166, 0.6796, 0.661]], "relaxed_in": "r²SCAN", "starting_structure": "a calculated one from the Materials Project", "slab": {"atoms": 42, "thickness_A": 29.7, "surface_cell": {"a": 3.4, "b": 5.58, "gamma": 90.0}}}, "values": {"surface_energy_J_per_m2": 0.33, "ionisation_energy_eV": 5.24, "electron_affinity_eV": 3.5, "ionisation_energy_hse06_eV": 6.42, "electron_affinity_hse06_eV": 2.78, "gap_at_face_eV": 1.75, "tensile_surface_stress_averaged_over_directions_N_per_m": 0.1, "outer_atoms_move_out_from_slab_middle_A": {"F": -0.02}}, "ground_state": {"method": "r²SCAN", "program": "dft", "energy_above_hull_meV_per_atom": 0, "magnetic_order": "none"}, "notes_on_the_results": {"notes": ["The remaining notes are on the crystal's structure and ground state.", "One compound that might be among its lowest competing phases, Na₁₇Pd₁₅F₄₈ (from the Materials Project, space group P1, with 160 atoms in its primitive cell), went uncalculated, so the energy above the hull may be too low."]}, "run_times": {"this_property": ["The learned potential PET-OMat, first guess at the structure, which DFT may not use (14 atoms): 13 s on 4 vCPUs (AMD EPYC).", "The learned potential PET-OMat, screening and relaxations of candidate slabs, 3 runs (at most 128 atoms): from 44 s (1 face) to 13 min (14 faces) on 16 vCPUs (AMD EPYC), summing to 15 min.", "r²SCAN relaxation in a fixed cell, 6 runs (cell with vacuum): from 17 s (28 atoms, 15 k-points, 5 steps) to 45 s (42 atoms, 15 k-points, 9 steps) on 16 vCPUs (AMD EPYC), summing to 2.9 min.", "r²SCAN single point, 7 runs (cell with vacuum): from 10 s (56 atoms, 4 k-points) to 43 s (84 atoms, 8 k-points) on 16 vCPUs (AMD EPYC), summing to 2.7 min.", "r²SCAN single point, 5 runs: from 11 s (14 atoms, 72 k-points) to 38 s (28 atoms, 24 k-points, cell with vacuum) on 4 vCPUs (AMD EPYC), summing to 93 s.", "r²SCAN single point with band energies, 3 runs (cell with vacuum): from 55 s (42 atoms, 24 k-points, bands at 37 k-points) to 64 s (84 atoms, 12 k-points, bands at 18 k-points) on 16 vCPUs (AMD EPYC), summing to 3.0 min.", "r²SCAN single point with band energies, 2 runs (14 atoms, bands at 1 k-point): 9 s (36 k-points) and 10 s (48 k-points) on 4 vCPUs (AMD EPYC).", "HSE06 single point with band energies (14 atoms, 48 k-points, bands at 2 k-points): 15 s on 16 vCPUs (AMD EPYC).", "HSE06 single point, 3 runs (cell with vacuum): from 33 s (28 atoms, 12 k-points) to 94 s (56 atoms, 6 k-points) on 16 vCPUs (AMD EPYC), summing to 3.3 min.", "Together these used 7.4 vCPU-hours.", "These runs were for 3 cuts of its faces together."]}}